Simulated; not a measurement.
{"formula": "Sr3Al3Ge2SbO14", "space_group": "P321", "property": "point defect", "of": {"defect": "Li on Sr's site"}, "method": {"name": "DD-RSH-CAM supercell at one k-point, with the atoms held where r²SCAN left them after a search in PBEsol, and corrected for its size", "program": "VASP 6.6.1, with our DFT code for the band gap and the permittivities, and pydefect 0.10.1 for the correction", "known_error": "Four deep acceptors' levels were 0.4 to 1.2 eV deeper than measured."}, "notes": ["Charges from +1 to −1 were calculated, in a supercell of 69 atoms whose images lie 9.7 Å apart. There, at one mean-value k-point, away from Γ, VASP relaxed eleven defect structures with PBEsol, and then, with r²SCAN, the best at each charge that the defect held. A relaxation stops, often at its first step in the second functional, once it is predicted to gain under 4 meV more in the first or 8 meV in the second, and that gain is counted. One that runs out of steps may have up to 50 meV left. The size correction (after Kumagai and Oba) uses a static permittivity of 9.5 to 12.5 by axis.", "VASP then ran DD-RSH-CAM on four of the defect's structures and on the perfect cell, with the atoms held. Those are the states that were stable in r²SCAN or might become so, and the hybrid hasn't tested any other charge. The valence-band top is the perfect cell's highest level, moved by r²SCAN's step from its k-point to the true top, and the gap of 7.6 eV is DD-RSH-CAM's by our DFT code. These values leave out spin–orbit coupling, which hardly changes the ground state's gap. DD-RSH-CAM's share of exact exchange falls from 100% at short range to 33% at long range, which is the inverse of the crystal's electronic permittivity, and is half way between at 0.3 Å.", "This Li has no valence electron left to give once the defect's charge is −1, so at +1 the further holes are on the host's atoms. Only the nearest neighbours are listed, so longer bonds may be left out.", "The remaining notes are on the crystal's structure and ground state.", "The gap in r²SCAN is typically 20 to 30% too narrow, by our tests."], "caution": "Some of these results are doubtful; see the notes after them.", "structure": {"cell": {"a": 8.311, "c": 5.051}, "sites": [["Sr", "3e", 0.4259, 0, 0], ["Al", "3f", 0.7512, 0, 0.5], ["Ge", "2d", "1/3", "2/3", 0.4771], ["Sb", "1a", 0, 0, 0], ["O", "2d", "1/3", "2/3", 0.8167], ["O", "6g", 0.0968, 0.2195, 0.7633], ["O", "6g", 0.1586, 0.6998, 0.334]], "relaxed_in": "r²SCAN", "starting_structure": "a calculated one from the Materials Cloud three-dimensional crystals database, as copied in the data set Massive Atomic Diversity"}, "values": {"host_band_gap_eV": 7.59, "stable_charges": [1, 0, -1], "further_charges_may_be_stable": true, "transition_levels": [{"charges": "+1/0", "above_valence_band_eV": 0.58, "below_conduction_band_eV": 7.01}, {"charges": "0/-1", "above_valence_band_eV": 2.8, "below_conduction_band_eV": 4.8}]}, "ground_state": {"method": "r²SCAN", "program": "our DFT code", "energy_above_hull_meV_per_atom": 0, "magnetic_order": "none"}, "notes_on_the_results": {"notes": ["As the Fermi level rises through the gap, the defect's charge goes from +1 to 0, then −1. (+1/0) lies 0.58 eV above the valence-band top and 7.01 eV below the conduction-band bottom. (0/−1) lies 2.80 eV above the valence-band top and 4.80 eV below the conduction-band bottom.", "Counting from the valence-band top, the study from r²SCAN's energies, in HSE06's gap of 5.5 eV, has (0/−1) at 1.71 eV. That puts (0/−1) 3.76 eV below HSE06's conduction-band bottom. That study's energy at a charge of 0 isn't plain r²SCAN's, whose self-interaction tends to spread a carrier. The trapped hole's energy is taken from its orbital, as calculated in the same structure without that carrier.", "At a charge of −1, it has 5 O at 1.97 to 2.78 Å, where Sr had 8 O at 2.53 to 2.91 Å (of which 3 O are now 3.41 to 3.85 Å away), and lies 1.0 Å off the site. At a charge of 0, with one unpaired electron and 87% of the atoms' spin on one O, it has 4 O at 1.95 to 2.52 Å, where Sr had 8 O at 2.53 to 2.91 Å (of which 4 O are now 2.81 to 3.93 Å away), and lies 1.1 Å off the site. At a charge of +1, it has 4 O at 2.01 to 2.72 Å, where Sr had 8 O at 2.53 to 2.91 Å (of which 4 O are now 3.03 to 3.47 Å away), and lies 0.8 Å off the site, and one O atom has moved 2.1 Å off its site, and two O have formed a bond of 1.50 Å.", "At a charge of +1, DD-RSH-CAM leaves a force of 1.6 eV/Å, net of any in the perfect cell, on an atom, so that state might gain up to some tenths of an eV by relaxing. With self-interaction taken out, the study in r²SCAN traps a hole 1.71 eV from the valence-band top, at a charge of 0. Methods can differ by half an eV or more on such a carrier, even on one structure.", "No starting structure put a second hole into the first one's distortion, so a state with two may lie lower than any here, which would deepen its level or add one.", "In the study in r²SCAN, the last hole at a charge of +1 is bound hardly more deeply, if at all, than one that traps itself in the perfect crystal, which gains 0.85 eV with its self-interaction avoided. So it may belong or pass to the host, and that charge may not be stable. In our tests on nine oxides of Zn, Cd or main-group metals, DD-RSH-CAM's gap was always wider than the measured one, by 0.7 eV on average. So this gap may be too wide, and levels may lie nearer one edge or both than is given."]}, "run_times": {"this_property": ["Our DFT code, r²SCAN DFPT permittivity and Born charges with their ground state (23 atoms, 36 k-points, further k-points of its own for the field's response): 24 s on 16 vCPUs (AMD EPYC).", "Our DFT code, RPA@r²SCAN dielectric matrix at one q-point with its ground state (23 atoms, 2 k-points, 1,261 empty bands, 150 eV screening cutoff): 29 s on 16 vCPUs (AMD EPYC).", "Our DFT code, DD-RSH-CAM single point (23 atoms, 36 k-points): 61 s on 16 vCPUs (AMD EPYC).", "Our DFT code, DD-RSH-CAM's screened stand-in single point with band energies (23 atoms, 36 k-points, bands at 2 k-points): 92 s on 16 vCPUs (AMD EPYC).", "Our DFT code, r²SCAN single point (23 atoms, 36 k-points): 21 s on 4 vCPUs (Intel Xeon Platinum 8259CL).", "Our DFT code, HSE06 single point with band energies (23 atoms, 36 k-points, bands at 2 k-points): 74 s on 16 vCPUs (AMD EPYC).", "Our DFT code, r²SCAN single point with band energies (23 atoms, 72 k-points, bands at 4 k-points): 18 s on 4 vCPUs (AMD EPYC).", "Our DFT code, r²SCAN DFPT Γ-point phonons, permittivity and Born charges with their ground state (23 atoms, 36 k-points, further k-points of its own for the field's response): 71 s on 16 vCPUs (AMD EPYC).", "pydefect, finite-size charge corrections, 24 runs: 2 to 5 s each on 4 vCPUs (AMD EPYC), summing to 76 s.", "Its runs, timed or not, include those on the perfect crystal, and the semilocal search for the defect's structures."]}}